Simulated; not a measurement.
{"formula": "VCrAl", "space_group": "C2/m", "property": "refractive index and optical absorption", "method": {"name": "r²SCAN by independent particles, moved to HSE06's gap, without excitons, local fields, phonons or spin–orbit coupling", "program": "dft", "known_error": "We have no test on magnets, and in our tests on 54 other crystals with direct gaps over 1.2 eV, it missed the refractive index measured below the gap by 3% on average."}, "notes": ["In a magnet one shift for all transitions is crude, and those within an ion's own shell, which colour many such crystals, are missing.", "HSE06 can open a false gap in a magnetic chalcogenide, pnictide or intermetallic compound of V, Cr, Fe, Co or Ni that is really a metal, or make a real gap far too wide: in one of our tests three times the measured one.", "The onsets share the error of HSE06's gap. In our tests on 44 magnetic insulators of 3d metals, HSE06 missed the measured gap, mostly an edge of absorption, by 0.7 eV on average, and was usually too wide.", "The remaining notes are on the crystal's structure and ground state.", "r²SCAN puts the magnetic metals Cr, Fe and Co too low in energy beside many of their compounds, so one that has been made can seem unstable, most of all where that element is among its competing phases.", "r²SCAN can choose the wrong magnetic order, or give one to a crystal that really has none."], "caution": "The crystal's structure or ground state is in some doubt; see the notes after the results.", "values": {"refractive_index_at_long_wavelengths": 5.28, "electronic_permittivity": 27.9, "refractive_index_at_589_nm": 5.53, "refractive_index_at_589_nm_by_polarisation": {"along b": 4.78, "at 40° from a": 5.47, "at 22° from c": 6.25}, "birefringence_at_long_wavelengths": 0.222, "birefringence_at_589_nm": 1.474, "abbe_number": null, "onset_of_direct_absorption_at_1_per_μm_eV": 0.78, "onset_above_band_gap_eV": 0.16, "onset_of_direct_absorption_at_10_per_μm_eV": 0.99, "direct_absorption_at_589_nm_per_μm": 55, "efficiency_of_an_ideal_solar_cell_0.5_μm_thick_by_direct_absorption_percent": 17.8}, "structure": {"cell": {"a": 9.739, "b": 3.14, "c": 5.823, "beta": 107.98}, "sites": [["V", "4i", 0.1625, 0, 0.0731], ["Cr", "4i", 0.4927, 0, 0.7555], ["Al", "4i", 0.1628, 0, 0.592]], "relaxed_in": "r²SCAN", "starting_structure": "a calculated one from the Alexandria database"}, "ground_state": {"method": "r²SCAN", "program": "dft", "energy_above_hull_meV_per_atom": 38, "magnetic_order": "antiferromagnetic"}, "notes_on_the_results": {"notes": ["Every transition is moved up by 0.23 eV, which makes the least direct gap 0.78 eV, as in HSE06. The band gap in HSE06 is 0.62 eV, and without phonons nothing is absorbed between the two.", "The transition across r²SCAN's least direct gap is weak: its Kane energy 2|p|²/m is 0.11 eV, as a mean over polarisations. The first transition at that point whose mean Kane energy is 1 eV or more lies 1.66 eV higher.", "The polarisations' onsets lie close together: their spread, from where one reaches 1 per μm to where all do, is 0.04 eV.", "Up to 8 eV, the mean ε₂, smoothed by 0.1 eV, has a peak of 30 at 2.2 eV.", "Light of 589 nm lies above the direct gap, so the index there is the real part of a complex one, which we haven't tested and which can change fast with the wavelength. The mean index doesn't rise from 656 nm to 486, where it is 5.27 and 4.51, so it has no Abbe number.", "Sunlight (AM1.5G) offers 61.5 mA/cm² above the band gap of 0.62 eV, of which a film 500 nm thick on a mirror, with no reflection at its front, absorbs 55.4 by direct transitions. With only the radiative loss of a perfect absorber with that gap, a film's efficiency would be 17.8%.", "The remaining notes are on the crystal's structure and ground state.", "Another structure of this formula, one from OQMD in space group I4mm, lies 24 meV per atom below the crystal.", "Calculated moments can open a gap as narrow as this crystal's in one that is really a metal, as r²SCAN's do in TaSe₂, though a real gap may also be wider."]}, "run_times": {"this_property": ["HSE06 single point with band energies, 3 runs (12 atoms, 54 k-points, spin-polarised): from 29 s (bands at 14 k-points) to 46 s (bands at 9 k-points) on 16 vCPUs (Intel Xeon), summing to 2.0 min.", "HSE06 single point (12 atoms, 54 k-points, spin-polarised): 22 s on 16 vCPUs (Intel Xeon).", "r²SCAN single point with independent-particle optics (12 atoms, 240 k-points, 137 bands, k·p interpolation between the k-points, spin-polarised): 70 s on 16 vCPUs (Intel Xeon).", "r²SCAN single point with independent-particle optics (12 atoms, 240 k-points, 1 k-point for the optics, 56 empty bands, spin-polarised): 35 s on 16 vCPUs (Intel Xeon).", "Together these used 65 vCPU-minutes."]}}